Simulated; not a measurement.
{"material": "amorphous SiO₂/largely crystalline HfO₂ with an oxide layer of 75% Lu and 25% Ge", "family": "dipole layers between amorphous silica and largely crystalline hafnia", "design": {"dopant": "Ge", "codopant": "Lu", "share": 75}, "added_cations_1e14_per_cm2": {"Ge": 1.81, "Lu": 5.44}, "method": "Learned potentials made this structure. NEP89 quenched the two films, and PET-MAD relaxed them, and then, with every mass set to 25 u, melted the middle of the stack at 5000 K, held it at 3200 K for 4.5 ps, cooled it to 1400 K in 9 ps and then to 100 K, and relaxed it. r²SCAN at 500 eV (PAW, Γ point, dipole correction) then relaxed it for up to 12 steps, towards 0.12 eV/Å. Atoms tagged 0 stayed where the potentials put them, and those tagged 2 moved as one body. The undoped stacks' and crystalline oxides' values were calculated beforehand in the DFT code, with the same PAW files. A threshold shift is the vacuum step of a blank, which is the same stack with a layer of HfO₂, less this stack's.", "check_against_measurements": "This method missed its check: for six elements, differences between mean shifts were 0.32 V off, where 0.25 was allowed and predicting no change gives 0.44. That supports a large change's direction, and not its size. The other quantities are unchecked. No measured shift was compared for Ge. No measured shift was compared for Lu.", "limits": "There is no silicon channel, gate metal or fixed charge, and the layer was put at the interface by hand. The potentials have no explicit long-range electrostatics. PET-MAD's energies favour large dipoles more than r²SCAN's do, so it probably exaggerates differences between layers. The slab's free faces can set its gap. The melt's height is fixed by an assumed volume for each oxide, which the added thickness mostly repeats.", "note": "This is one small glass. Its step scatters from glass to glass by 0.6 to 1.2 V, depending on the layer, so only the mean of many is a prediction. A state's shares are as the DFT code divides it among the atoms, and another division would give other shares.", "zero_of_the_shifts": "The blank only adds HfO₂ to HfO₂, which should shift nothing, yet its vacuum step lies 0.26 ± 0.05 V from that of the stack with no layer, for an unknown cause. So the zero of these shifts is unsure by about that much, and those from the blank were mostly more negative than the measured ones. This layer's mean shift is negative from the blank and positive from the stack with no layer, so the calculation doesn't show which way it moves a threshold.", "threshold_shift_of_all_cells_V": {"mean": -0.256, "standard_error": 0.082, "cells": 127, "mean_from_the_stack_with_no_layer": 0.015}, "r2SCAN": {"vacuum_step_hafnia_less_silica_eV": -0.129, "slab_gap_eV": 3.719, "highest_filled_state_shares": {"O": 0.95, "Si": 0.0, "Hf": 0.04, "Lu": 0.01, "Ge": 0.0}, "lowest_empty_state_shares": {"O": 0.58, "Si": 0.08, "Hf": 0.04, "Lu": 0.17, "Ge": 0.13}, "threshold_shift_V": -1.459, "largest_force_left_eV_per_angstrom": 0.175, "dopants": {"Ge": {"effective_coordination_number": 4.43, "oxygen_bond_angstrom": 1.815, "share_of_its_oxygens_on_Si": 0.0, "share_of_its_oxygens_on_Hf": 0.75}, "Lu": {"effective_coordination_number": 5.18, "oxygen_bond_angstrom": 2.203, "share_of_its_oxygens_on_Si": 0.46, "share_of_its_oxygens_on_Hf": 0.54}}, "Si_O_Si_bridges": 42, "oxygens_on_one_Si": 11, "O_O_bonds": 0}, "structure_from_the_learned_potentials": {"cell_angstrom": [10.5, 10.5, 29.0], "elements": "O Si O O Si O O O O O O O Si Si O O Si Si O O Si O O O O O O Si Si O Si Si O Si Si Si O Si O O O Si Si O O O O O Si Si O O Si Si O O O O O O Si O O O O Si O O O O Si O O O O Hf O O Hf O O O O O O O Hf O O O O O O Hf O O O O Hf O O O Hf Hf O O Hf Hf O O O O O O O O Hf O Hf O Hf Hf O Hf O Hf O Hf O Hf Hf O Hf O O Hf O Hf Hf O O Hf O Hf Lu O Lu O O Ge O O O Lu Ge O O O Lu Lu O O Lu O O", "tags": "111010100010011100000100100111111011000101011111000100100001010010110010122222112211112221212122112212111122211111121222122221212111212122211211111111111111111111111", "positions_angstrom": [[6.997, 5.031, 11.762], [1.405, 6.533, 11.203], [8.259, 2.66, 11.938], [10.174, 3.996, 5.376], [5.41, 1.584, 11.836], [6.128, 1.006, 5.854], [5.54, 1.669, 10.239], [4.032, 7.667, 8.478], [0.287, 7.834, 7.692], [8.171, 8.088, 8.042], [4.139, 0.732, 12.249], [9.475, 1.37, 5.768], [5.433, 10.312, 6.748], [3.179, 4.249, 9.707], [9.952, 9.022, 10.002], [0.42, 1.182, 10.365], [9.619, 8.668, 8.442], [2.504, 10.096, 7.01], [2.319, 4.42, 5.755], [2.261, 8.677, 6.208], [0.765, 8.012, 6.148], [6.931, 7.171, 10.069], [1.303, 0.606, 6.637], [10.314, 9.224, 5.537], [9.166, 0.08, 11.943], [5.412, 8.695, 6.431], [7.575, 3.194, 5.678], [1.408, 10.155, 13.553], [4.031, 9.626, 12.338], [4.618, 4.373, 10.474], [6.791, 9.668, 13.595], [8.127, 1.191, 11.481], [10.242, 3.863, 9.885], [4.936, 7.294, 7.173], [5.464, 4.496, 11.878], [0.832, 2.764, 10.651], [6.409, 2.52, 7.981], [6.594, 1.3, 9.042], [6.242, 6.45, 7.62], [2.325, 2.88, 9.991], [8.523, 5.543, 8.6], [10.416, 10.251, 10.959], [10.264, 0.127, 6.421], [7.954, 1.025, 9.854], [0.609, 3.329, 12.112], [2.946, 9.49, 13.521], [4.815, 5.699, 12.797], [5.424, 8.925, 12.871], [9.132, 2.937, 6.085], [0.816, 5.0, 6.008], [6.099, 10.469, 8.231], [1.86, 7.76, 10.196], [6.217, 2.586, 6.355], [9.75, 4.507, 8.474], [2.213, 5.351, 10.413], [9.269, 3.171, 7.689], [0.504, 5.069, 7.607], [4.152, 6.164, 6.297], [0.719, 6.55, 5.444], [3.911, 9.032, 10.834], [3.755, 4.588, 6.528], [1.798, 6.658, 12.811], [2.544, 9.824, 8.602], [3.454, 4.271, 8.091], [10.286, 6.426, 11.416], [7.463, 6.754, 8.613], [5.39, 3.009, 12.553], [6.735, 0.572, 12.268], [3.888, 0.28, 6.608], [4.923, 3.544, 6.029], [3.08, 8.544, 9.494], [9.679, 10.195, 7.884], [1.373, 7.606, 19.608], [2.793, 2.28, 21.604], [0.068, 2.272, 21.798], [4.198, 7.521, 22.094], [2.826, 0.523, 23.555], [8.077, 0.524, 23.555], [0.098, 4.028, 18.322], [7.846, 8.455, 13.221], [0.061, 5.768, 21.803], [8.071, 4.022, 23.569], [9.567, 1.102, 16.129], [4.041, 2.29, 17.953], [0.164, 3.935, 16.143], [1.139, 5.77, 18.002], [9.444, 4.019, 22.094], [2.821, 4.02, 23.564], [0.387, 0.517, 23.613], [3.181, 7.336, 15.462], [2.785, 5.766, 21.607], [9.135, 5.57, 17.823], [8.035, 5.766, 21.608], [7.803, 5.717, 19.446], [8.044, 2.282, 21.608], [0.068, 9.266, 21.795], [6.699, 3.93, 19.59], [3.925, 7.566, 19.976], [1.535, 2.271, 23.186], [8.074, 7.519, 23.559], [1.253, 2.252, 17.715], [5.633, 7.526, 23.624], [5.251, 7.457, 18.391], [10.328, 0.458, 18.123], [1.508, 3.93, 19.715], [6.648, 0.55, 19.591], [4.197, 4.023, 22.093], [6.786, 2.274, 23.191], [5.314, 9.271, 21.802], [2.77, 3.767, 15.024], [9.198, 0.537, 19.885], [6.45, 5.906, 17.895], [9.188, 9.244, 18.032], [3.953, 4.041, 19.947], [9.187, 7.389, 19.812], [0.383, 7.52, 23.619], [1.662, 2.288, 15.567], [5.637, 0.523, 23.616], [9.449, 7.517, 22.091], [5.63, 4.022, 23.622], [7.732, 9.24, 19.46], [4.203, 0.524, 22.09], [2.822, 7.519, 23.561], [6.781, 5.772, 23.194], [5.318, 2.275, 21.801], [7.742, 2.232, 19.578], [5.311, 5.774, 21.807], [2.54, 9.266, 19.476], [2.792, 9.27, 21.605], [2.565, 5.778, 19.487], [10.383, 7.416, 18.11], [9.248, 4.1, 19.98], [1.534, 9.267, 23.186], [3.762, 9.082, 17.785], [8.044, 9.27, 21.606], [2.686, 2.207, 19.407], [0.38, 4.018, 23.62], [9.454, 0.519, 22.088], [6.784, 9.271, 23.188], [3.906, 0.446, 19.882], [6.576, 10.406, 14.924], [1.53, 5.766, 23.19], [6.373, 9.087, 17.931], [2.511, 9.085, 16.071], [10.202, 7.44, 13.682], [0.938, 9.638, 12.063], [5.158, 4.113, 18.131], [9.188, 2.416, 18.141], [0.788, 9.121, 14.656], [9.433, 5.143, 15.708], [2.739, 0.579, 15.964], [1.124, 9.143, 17.546], [6.797, 2.062, 17.381], [5.232, 0.457, 17.938], [8.333, 2.303, 16.491], [1.224, 1.195, 13.877], [6.657, 7.478, 19.878], [8.071, 3.898, 15.768], [9.298, 4.473, 12.013], [3.132, 5.699, 14.224], [1.378, 0.451, 19.478], [10.011, 6.871, 15.863], [6.538, 7.112, 12.029], [3.892, 5.868, 18.002], [9.358, 5.447, 13.913]]}, "structure_after_r2SCAN": {"cell_angstrom": [10.5, 10.5, 29.0], "elements": "O Si O O Si O O O O O O O Si Si O O Si Si O O Si O O O O O O Si Si O Si Si O Si Si Si O Si O O O Si Si O O O O O Si Si O O Si Si O O O O O O Si O O O O Si O O O O Si O O O O Hf O O Hf O O O O O O O Hf O O O O O O Hf O O O O Hf O O O Hf Hf O O Hf Hf O O O O O O O O Hf O Hf O Hf Hf O Hf O Hf O Hf O Hf Hf O Hf O O Hf O Hf Hf O O Hf O Hf Lu O Lu O O Ge O O O Lu Ge O O O Lu Lu O O Lu O O", "tags": "111010100010011100000100100111111011000101011111000100100001010010110010122222112211112221212122112212111122211111121222122221212111212122211211111111111111111111111", "positions_angstrom": [[7.134, 4.907, 11.542], [1.464, 6.485, 11.105], [8.353, 2.603, 11.886], [10.174, 3.996, 5.376], [5.518, 1.548, 11.867], [6.128, 1.006, 5.854], [5.572, 1.61, 10.267], [4.032, 7.667, 8.478], [0.287, 7.834, 7.692], [8.171, 8.088, 8.042], [4.296, 0.654, 12.318], [9.475, 1.37, 5.768], [5.433, 10.312, 6.748], [3.23, 4.182, 9.688], [9.951, 8.987, 9.987], [0.45, 1.16, 10.302], [9.619, 8.668, 8.442], [2.504, 10.096, 7.01], [2.319, 4.42, 5.755], [2.261, 8.677, 6.208], [0.765, 8.012, 6.148], [6.967, 7.164, 10.085], [1.303, 0.606, 6.637], [10.314, 9.224, 5.537], [9.263, 0.053, 11.909], [5.412, 8.695, 6.431], [7.575, 3.194, 5.678], [1.601, 10.065, 13.329], [4.221, 9.548, 12.185], [4.69, 4.248, 10.398], [6.876, 9.626, 13.506], [8.216, 1.143, 11.434], [10.284, 3.83, 9.853], [4.936, 7.294, 7.173], [5.604, 4.421, 11.736], [0.877, 2.731, 10.616], [6.409, 2.52, 7.981], [6.594, 1.3, 9.042], [6.242, 6.45, 7.62], [2.371, 2.823, 9.964], [8.523, 5.543, 8.6], [10.475, 10.223, 10.892], [10.264, 0.127, 6.421], [7.97, 0.986, 9.821], [0.683, 3.317, 12.074], [3.069, 9.231, 13.237], [5.005, 5.662, 12.62], [5.607, 8.841, 12.695], [9.132, 2.937, 6.085], [0.816, 5.0, 6.008], [6.099, 10.469, 8.231], [1.919, 7.736, 10.149], [6.217, 2.586, 6.355], [9.75, 4.507, 8.474], [2.297, 5.308, 10.363], [9.269, 3.171, 7.689], [0.504, 5.069, 7.607], [4.152, 6.164, 6.297], [0.719, 6.55, 5.444], [4.038, 9.098, 10.671], [3.755, 4.588, 6.528], [1.874, 6.606, 12.688], [2.544, 9.824, 8.602], [3.454, 4.271, 8.091], [10.351, 6.368, 11.271], [7.463, 6.754, 8.613], [5.534, 2.989, 12.527], [6.857, 0.545, 12.304], [3.888, 0.28, 6.608], [4.923, 3.544, 6.029], [3.104, 8.553, 9.458], [9.679, 10.195, 7.884], [1.901, 7.234, 18.991], [3.287, 1.888, 20.912], [0.561, 1.88, 21.107], [4.691, 7.129, 21.403], [3.319, 0.131, 22.864], [8.571, 0.132, 22.864], [0.579, 3.637, 17.718], [8.005, 8.494, 13.23], [0.555, 5.376, 21.112], [8.565, 3.63, 22.878], [9.774, 0.599, 15.507], [4.472, 1.9, 17.239], [0.676, 3.69, 15.473], [1.587, 5.375, 17.429], [9.938, 3.626, 21.403], [3.315, 3.628, 22.873], [0.88, 0.125, 22.922], [3.893, 7.225, 15.017], [3.278, 5.374, 20.915], [9.554, 5.171, 17.09], [8.528, 5.374, 20.917], [8.237, 5.345, 18.77], [8.538, 1.89, 20.917], [0.562, 8.874, 21.104], [7.168, 3.565, 18.92], [4.429, 7.172, 19.271], [2.029, 1.879, 22.495], [8.568, 7.127, 22.868], [1.671, 1.901, 17.079], [6.126, 7.134, 22.932], [5.706, 7.08, 17.661], [10.764, 0.074, 17.463], [1.998, 3.526, 19.08], [7.132, 0.166, 18.79], [4.691, 3.63, 21.402], [7.28, 1.882, 22.5], [5.808, 8.879, 21.111], [3.448, 3.578, 14.66], [9.666, 0.168, 19.19], [6.921, 5.527, 17.178], [9.669, 8.841, 17.364], [4.453, 3.653, 19.249], [9.664, 6.975, 19.136], [0.876, 7.128, 22.927], [2.28, 2.135, 15.104], [6.131, 0.13, 22.925], [9.943, 7.125, 21.4], [6.124, 3.63, 22.931], [8.18, 8.848, 18.752], [4.697, 0.132, 21.399], [3.316, 7.127, 22.87], [7.275, 5.38, 22.503], [5.812, 1.883, 21.11], [8.186, 1.854, 18.9], [5.804, 5.382, 21.116], [3.042, 8.949, 18.842], [3.286, 8.878, 20.914], [3.074, 5.385, 18.824], [10.95, 7.098, 17.535], [9.725, 3.756, 19.291], [2.028, 8.875, 22.495], [4.27, 8.826, 17.167], [8.538, 8.878, 20.915], [3.187, 1.812, 18.76], [0.874, 3.626, 22.929], [9.948, 0.127, 21.397], [7.278, 8.879, 22.497], [4.376, 0.092, 19.252], [6.444, 10.267, 14.847], [2.024, 5.374, 22.499], [6.878, 8.662, 17.192], [2.996, 8.888, 15.539], [10.367, 7.48, 13.511], [1.017, 9.527, 11.902], [5.634, 3.708, 17.41], [9.637, 2.07, 17.459], [1.006, 9.096, 14.473], [9.84, 4.902, 15.285], [3.254, 0.333, 15.38], [1.639, 8.826, 17.037], [7.205, 1.862, 16.718], [5.774, 0.104, 17.015], [8.756, 1.966, 15.84], [1.576, 1.133, 13.466], [7.113, 7.09, 19.166], [8.625, 3.496, 15.008], [9.349, 4.426, 11.966], [3.304, 5.583, 14.0], [1.844, 0.119, 18.82], [10.792, 6.566, 15.394], [6.8, 6.969, 12.089], [4.343, 5.473, 17.283], [9.189, 5.64, 13.725]]}, "run_times": ["melt and quench of 2 cells with the learned potential PET-MAD, 64 runs (165 atoms): 2,014 to 6,081 s each on 4 vCPUs (AMD EPYC, Intel Xeon).", "r²SCAN relaxation, 128 runs (165 atoms): 111 to 1,196 s each on 16 vCPUs (AMD EPYC, Intel Xeon).", "HSE06 single point, 4 runs (165 atoms): 721 to 975 s each on 16 vCPUs (AMD EPYC, Intel Xeon)."]}